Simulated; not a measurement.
{"formula": "Ni4Rh3Ir2", "space_group": "C2/m", "property": "electric field gradients and quadrupole couplings", "method": {"name": "r²SCAN", "program": "our DFT code", "known_error": "These runs use our DFT code's usual PAW data, as the ground state did."}, "notes": ["The gradients are for atoms at rest. Vzz is the tensor's principal value of largest size. A coupling is the size of eQVzz/h, for the isotope's tabulated quadrupole moment Q (Stone, IAEA, INDC(NDS)-0833, 2021). A site's number counts its element's sites in the structure's order.", "Spin–orbit coupling is left out, which can move the gradients at and beside Ir. In our tests it moved some heavy elements' by next to nothing, and Bi's in Bi₂Se₃ by over half.", "The gradients are those of the magnetic state, whose order, uneven filling of the orbitals or slight distortion can give a site a gradient or an asymmetry that the structure's symmetry forbids. Where it makes a site's atoms differ, the largest is given. An NQR line leaves out the hyperfine field of that order, which would split it.", "The remaining notes are on the crystal's structure and ground state.", "The magnetic orders were compared without spin–orbit coupling, which is strong on Rh, and can change which is lowest.", "r²SCAN can give a metal moments that are too large, or that the real one lacks, and can choose the wrong order."], "values": {"sites": {"Ni1": {"Vzz_1e21_V_per_m2": 0.79, "asymmetry": 0.59, "isotope": "61Ni", "quadrupole_coupling_size_MHz": 3.11, "highest_NQR_line_MHz": 1.64}, "Ni2": {"Vzz_1e21_V_per_m2": -1.58, "asymmetry": 0.22, "isotope": "61Ni", "quadrupole_coupling_size_MHz": 6.18, "highest_NQR_line_MHz": 3.12}, "Rh1": {"Vzz_1e21_V_per_m2": -1.69, "asymmetry": 0.37}, "Rh2": {"Vzz_1e21_V_per_m2": 1.5, "asymmetry": 0.4}, "Ir": {"Vzz_1e21_V_per_m2": 4.74, "asymmetry": 0.27, "Vzz_axis": "at 45° to its shortest bond (to Ni)", "isotope": "191Ir", "quadrupole_coupling_size_MHz": 93.4, "highest_NQR_line_MHz": 47.3}}}, "structure": {"cell": {"a": 13.675, "b": 2.644, "c": 6.337, "beta": 90.08}, "sites": [["Ni", "4i", 0.2227, 0, 0.3386], ["Ni", "4i", 0.4439, 0, 0.6651], ["Rh", "2a", 0, 0, 0], ["Rh", "4i", 0.1113, 0, 0.6585], ["Ir", "4i", 0.3328, 0, 0.9932]], "relaxed_in": "r²SCAN", "starting_structure": "a calculated one from the Alexandria database"}, "ground_state": {"method": "r²SCAN", "program": "our DFT code", "energy_above_hull_meV_per_atom": 55, "magnetic_order": "ferromagnetic"}, "notes_on_the_results": {"notes": ["By Löwdin's projections in our DFT code, Ir's d orbitals hold 7.92 electrons, and dxy + dx²−y² − (dxz + dyz)/2 − dz² is −0.14, with z along the axis of Vzz. These counts move charge from anions to cations, so they compare only between sites with like neighbours, and to about 0.03 electron. A positive imbalance makes Vzz more positive, but uneven p orbitals, which aren't counted, often outweigh it.", "The gradient at Ir is less sure than the known error says.", "The gradient at Ni1 and Ni2 is less sure than the known error says. In our repeats of gradients over 0.3 × 10²¹ V/m² that passed our other checks, our DFT code's and VASP's sizes differed by over a quarter at 17 of 48 sites of Ni, against 4% of the sites of most other elements.", "At Ni1, Ni2, Rh1 and Rh2, a coarser mesh of k-points may change the gradient by up to a quarter, or by 0.04 × 10²¹ V/m² where it is small."]}, "run_times": {"this_property": ["Our DFT code, r²SCAN single point with electric field gradients (9 atoms, 3,920 k-points, spin-polarised): 7.0 min on 16 vCPUs (Intel Xeon).", "Our DFT code, r²SCAN single point with electric field gradients on a coarser k-mesh as a check, 3 runs (9 atoms, 1,728 k-points, spin-polarised): 1.8 to 2.0 min each on 16 vCPUs (Intel Xeon), summing to 5.5 min.", "Our DFT code, r²SCAN search for the lowest filling of the orbitals with electric field gradients on a coarser k-mesh as a check (9 atoms, 1,728 k-points, spin-polarised): 4.0 min on 16 vCPUs (Intel Xeon).", "Our DFT code, r²SCAN single point (9 atoms, 800 k-points, spin-polarised): 52 s on 16 vCPUs (AMD EPYC).", "Together these used 4.6 vCPU-hours."]}}